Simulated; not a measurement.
{"formula": "MgB4", "space_group": "Pnma", "property": "relaxed structure and ground state", "method": {"name": "vdW-DF2", "program": "VASP 6.6.1", "in_general": "The crystal is relaxed with density functional theory in VASP, a plane-wave PAW code, using vdW-DF2, a nonlocal van der Waals functional, with spin. DFT starts from a learned potential's guess (PET-MAD or PET-OMat) where that lies near the starting structure, and from the starting structure too where the guess goes far. A few collinear magnetic orders are tried wherever a moment survives, and the relaxation keeps the starting symmetry unless such an order lowers it. All this is at 0 K, for perfectly ordered crystals, without zero-point energy, spin–orbit coupling or a Hubbard U. VASP gives the energies, forces and stresses, and our own optimiser moves the atoms and the cell, with the stress corrected for the finite cutoff."}, "structure": {"cell": {"a": 5.62, "b": 4.416, "c": 7.331}, "sites": [["Mg", "4c", 0.0282, 0.25, 0.1374], ["B", "4c", 0.0475, 0.25, 0.6504], ["B", "4c", 0.2205, 0.25, 0.8512], ["B", "8d", 0.1308, 0.0587, 0.4366]], "relaxed_in": "vdW-DF2", "starting_structure": "a measured one from the Crystallography Open Database", "before_relaxation": {"space_group": "Pnma", "cell": {"a": 5.464, "b": 4.428, "c": 7.472}, "sites": [["Mg", "4c", 0.051, 0.25, 0.136], ["B", "4c", 0.059, 0.25, 0.646], ["B", "4c", 0.225, 0.25, 0.843], ["B", "8d", 0.13, 0.058, 0.434]]}}, "values": {"volume_Å3_per_atom": 9.1, "density_g_per_cm3": 2.47, "formation_energy_eV_per_atom": -0.153, "band_gap_eV": 0.36, "least_direct_gap_eV": 0.52, "magnetic_order": "none"}, "measured": ["Measured at an unlisted temperature: a = 5.464 Å, b = 4.428 Å and c = 7.472 Å (Comptes Rendus Hebdomadaires des Seances de l'Academie des Sciences, Serie C, Sciences Chimiques 275, 41, 1972; COD 1511477). The relaxed volume is 0.6% larger. In the measured cell, the relaxed fractional coordinates put every atom within 0.13 Å of its measured place."], "notes_on_the_results": {"notes": ["Relaxed MgB₄: space group Pnma, 20 atoms in the primitive cell, 9.10 Å³ per atom, 2.47 g/cm³", "Neighbours: Mg has 11 B at 2.36 to 2.77 Å and 2 Mg at 3.01 Å [2 more B at 3.05 Å]. B1 has 6 B (1 at 1.76, 2 at 1.81 and 3 at 1.84 Å) and 2 Mg at 2.73 Å. B2 has 4 B (2 at 1.72, 1 at 1.76 and 1 at 1.84 Å) and 3 Mg (1 at 2.36 and 2 at 2.61 Å). B3 has 5 B at 1.69 to 1.84 Å and 3 Mg (1 at 2.42, 1 at 2.45 and 1 at 2.77 Å).", "Formation energy: −0.153 eV per atom, from hcp Mg (space group P6_3/mmc) and α-rhombohedral B (space group R-3m).", "Magnetism: no moments survive from a start with parallel spins.", "Band gap (vdW-DF2): 0.36 eV, indirect, from Γ to a point near k = (0.26, 0, 0.44). The least direct gap is 0.52 eV, at Γ. Here k is in the reciprocal axes of the conventional cell."]}, "run_times": {"this_calculation": ["VASP, vdW-DF2 single point, 2 runs (20 atoms): 28 s (24 k-points, spin-polarised, light settings) and 39 s (120 k-points) on 32 vCPUs (AMD EPYC).", "The learned potential PET-OMat, finite-difference Hessian to precondition DFT's relaxation (20 atoms): 11 s on 4 vCPUs (AMD EPYC).", "VASP, vdW-DF2 relaxation (20 atoms, 48 k-points, 7 steps): 2.7 min on 32 vCPUs (AMD EPYC).", "VASP, vdW-DF2 single point with band energies (20 atoms, 120 k-points, bands at 205 k-points): 2.5 min on 32 vCPUs (AMD EPYC).", "Together these used 3.4 vCPU-hours."]}}